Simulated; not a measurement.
{"formula": "VOBr2", "space_group": "Immm", "property": "magnetic ordering temperature, exchange couplings and magnons", "method": {"name": "r²SCAN+U+rVV10 (U = 1 eV on V) fit to collinear orders' energies, with a classical Monte Carlo", "program": "The DFT code and UppASD 6.0.2", "known_error": "On oxides and fluorides with a U it was mostly too low, and came within a quarter of the measured ordering temperature for 7 of 9 in our first test but only 1 of 11 in a second, where it gave 0.1 to 2 times the measured one, and it was far too high for a ferromagnetic iodide."}, "notes": ["These values belong to the calculated collinear order, which may well not be the real one, and another order would have others.", "The couplings are from the energies of collinear orders, with the relaxed crystal held. 18 runs were made, in cells of up to 16 atoms. The k-meshes have 54 to 120 points.", "The model leaves out anisotropy, which can hold a collinear order against a small gain.", "The Curie–Weiss temperature is much rougher than an ordering temperature, and can have the wrong sign where couplings compete.", "A coupling's neighbours are the number of such pairs that an atom of its first site has, on average.", "With the same couplings, quantum spins S would have mean-field and Curie–Weiss temperatures (S + 1)/S times as large as these classical ones.", "With a U the couplings and magnons may still be too strong. Classical spins order too low, which can hide that in the temperature.", "The remaining notes are on the crystal's structure and ground state.", "A real form can lie above another if it is made at high pressure or temperature. DFT can also misrank two forms, as r²SCAN puts rutile above anatase, and hcp Co above bcc.", "In our tests on five chlorides and bromides, the gap in r²SCAN with a U was up to 1.5 eV too narrow.", "r²SCAN+U+rVV10 can choose the wrong magnetic order, or give one to a crystal that really has none.", "A U can give moments to a compound with one d electron that really has none, as it does the metal SrVO₃, and VO₂, whose ions really pair."], "caution": "The crystal's structure or ground state is in some doubt; see the notes after the results.", "values": {"curie_temperature_K": null, "mean_field_temperature_K": null, "curie_weiss_temperature_K": 61, "model_keeps_the_order": false, "magnon_bandwidth_meV": null, "mean_spins_with_what_they_induce_μB": {"V": 1.0}, "chief_couplings": [{"pair": "V–V", "distance_Å": 3.59, "neighbours": 2, "J_meV": 5.77}, {"pair": "V–V", "distance_Å": 3.65, "neighbours": 2, "J_meV": 1.43}, {"pair": "V–V", "distance_Å": 5.12, "neighbours": 4, "J_meV": 0.36}, {"pair": "V–V", "distance_Å": 6.87, "neighbours": 8, "J_meV": 0.04}, {"pair": "V–V", "distance_Å": 7.17, "neighbours": 2, "J_meV": 0.75}, {"pair": "V–V", "distance_Å": 7.3, "neighbours": 2, "J_meV": -0.9}]}, "structure": {"cell": {"a": 3.587, "b": 3.651, "c": 12.743}, "sites": [["V", "2a", 0, 0, 0], ["O", "2b", 0, 0.5, 0.5], ["Br", "4j", 0.5, 0, 0.3606]], "relaxed_in": "r²SCAN+U+rVV10 (U = 1 eV on V)", "starting_structure": "a calculated one from the Materials Project"}, "ground_state": {"method": "r²SCAN+U+rVV10", "program": "dft", "energy_above_hull_meV_per_atom": 26, "magnetic_order": "ferromagnetic", "kind_of_order_is_decided_in_this_method": false}, "notes_on_the_results": {"notes": ["They are fitted to E = −Σ J e·e over pairs of unit vectors, so a positive J favours parallel spins. There are 6 couplings, out to 7.3 Å, which take in those of longer bonds. The fit misses the energies by 0.07 meV per spin, where those energies span 15 meV per spin.", "All of one atom's couplings add up to: V +15.9 meV.", "Cooled in UppASD, the model ends in a spiral with a period of about 26 Å, 0.28 meV per spin below this order. That gain is 3.4% of the cooled state's energy. In that state the V–V pairs at 3.65 Å that are parallel in this order have a mean cosine of +0.62, and the V–V pairs at 7.30 Å that are parallel in this order have a mean cosine of −0.22.", "In a classical Monte Carlo (UppASD) the cooled state orders at 26 K, against 63 K in mean field. Since that state isn't the collinear order that was calculated, neither of its temperatures is given as a value.", "The remaining notes are on the crystal's structure and ground state.", "The crystal lies 26 meV per atom above another structure of this formula, one built by analogy with a form of NbOBr₂, in space group Imm2.", "The magnetic order is undecided, since the lowest states are too close to rank with confidence."]}, "run_times": {"this_property": ["r²SCAN+U+rVV10 single point, 8 runs (8 atoms, spin-polarised): from 11 s (112 k-points) to 16 s (108 k-points) on 4 vCPUs (AMD EPYC), summing to 1.7 min.", "r²SCAN+U+rVV10 single point, 10 runs (16 atoms, spin-polarised): from 9 s (54 k-points) to 14 s (60 k-points) on 16 vCPUs (AMD EPYC), summing to 1.8 min.", "UppASD, classical Heisenberg Monte Carlo temperature scan with the model's ground state (1 spin and 10 couplings per cell, supercells of some thousands of spins): 90 s on 16 vCPUs (AMD EPYC).", "Together these used 60 vCPU-minutes."]}}